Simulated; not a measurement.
{"formula": "TeSe", "space_group": "P1", "property": "self-trapping of a carrier as a small polaron", "of": {"carrier": "electron"}, "method": {"name": "r²SCAN+rVV10 supercell at one k-point, searched from several distortions in PBEsol, with the carrier's self-interaction avoided by taking its energy from an orbital of the distorted, neutral cell and its forces from a run with a twentieth of it", "program": "VASP 6.6.1, with our DFT code for the permittivities", "known_error": "In 34 cases in oxides and halides, of which only three were free holes, it agreed with measurement on whether a carrier traps itself."}, "notes": ["A starting distortion around a single atom was calculated for Te, and for no other element.", "Only a few of the crystal's bonds and sites were distorted, so a trap elsewhere isn't ruled out.", "The values leave out spin–orbit coupling.", "The remaining notes are on the crystal's structure and ground state.", "Without spin–orbit coupling, a narrow gap in r²SCAN+rVV10 of a compound of Sb, Te, Hg or Tl can be too wide as well as too narrow.", "With spin–orbit coupling a gap in r²SCAN+rVV10 is usually too narrow, so it needn't be nearer the real one than the gap without."], "structure": {"cell": {"a": 4.314, "b": 4.361, "c": 10.986, "alpha": 89.07, "beta": 89.46, "gamma": 61.12}, "sites": [["Te", "1a", 0, 0, 0], ["Te", "1a", 0.0043, 0.9924, 0.5149], ["Te", "1a", 0.7362, 0.7229, 0.336], ["Se", "1a", 0.5047, 0.2229, 0.1666], ["Se", "1a", 0.504, 0.23, 0.6816], ["Se", "1a", 0.7339, 0.7725, 0.8357]], "relaxed_in": "r²SCAN+rVV10", "starting_structure": "a calculated one from the Materials Project"}, "values": {"trapping_energy_eV": 0.0}, "ground_state": {"method": "r²SCAN+rVV10", "program": "our DFT code", "energy_above_hull_meV_per_atom": 2, "magnetic_order": "none"}, "notes_on_the_results": {"notes": ["The supercell has 48 atoms, and its images lie 11.5 Å apart. In that cell, at one mean-value k-point, away from Γ, VASP relaxed six starting distortions with PBEsol, in which none bound the electron, and then the likeliest of them with r²SCAN+rVV10. In r²SCAN+rVV10, at that k-point, the undistorted cell's lowest empty orbital is 52% on Te and 48% on Se, counting only what lies within spheres about the atoms, which would miss much of it if it is s-like.", "No self-trapped electron was found. From the likeliest starting structure it spread too far to count as localised in both functionals, even when the forces that it exerts on the atoms were artificially increased. So the trapping energy is given as 0. A large polaron, wider than the cell, isn't ruled out."]}, "run_times": {"this_property": ["Our DFT code, r²SCAN single point, 2 runs (6 atoms): 10 s (50 k-points) and 26 s (252 k-points) on 4 vCPUs (Intel Xeon).", "Our DFT code, r²SCAN single point with band energies, 4 runs (6 atoms, 140 k-points): from 14 s (bands at 15 k-points) to 56 s (bands at 370 k-points) on 4 vCPUs, summing to 2.0 min.", "Our DFT code, r²SCAN single point with band energies (6 atoms, 140 k-points, bands at 15 k-points): 5 s on 16 vCPUs (AMD EPYC).", "Our DFT code, r²SCAN DFPT Γ-point phonons, permittivity and Born charges with their ground state (6 atoms, 252 k-points, further k-points of its own for the field's response): 3.2 min on 16 vCPUs (AMD EPYC)."]}}